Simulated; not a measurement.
{"formula": "BaSr5Te6", "space_group": "C2/m", "property": "Seebeck coefficient against doping and temperature", "of": {"carriers": "electrons"}, "method": {"name": "Boltzmann equation at a constant relaxation time, on HSE06's bands with spin–orbit coupling, as our own script fitted them to its levels and r²SCAN's", "program": "The DFT code and BoltzTraP2 26.3.1", "known_error": "In our only tests with gaps over 1 eV in r²SCAN, on three oxides and TiCoSb, whose gaps reach 2.2 eV, it fell short of all 14 measured coefficients, typically by a third."}, "notes": ["BoltzTraP2 interpolated the bands from 385 k-points that symmetry leaves distinct, and misses further points near the edges by about 3 meV.", "Each mass is that of one parabolic band with as many electrons and the same conductivity or Seebeck coefficient.", "The values without an axis are for grains of all orientations side by side. In so low a symmetry the axes are the conductivity's principal ones, which are found anew at each doping and temperature.", "While one sign of carrier conducts, the coefficient depends on how the relaxation time changes with energy, and not on its length. The second set of values has scattering in proportion to the density of states, which in doped crystals missed measurements by more, nearly always falling short, and sometimes had the wrong sign.", "The highest power factor is sought among the dopings of 10¹⁷ to 10²¹ per cm³ that give the coefficient the carriers' own sign, and leave the Fermi level within 0.5 eV of the gap.", "Doping only moves the Fermi level in the static crystal's bands, which is crude at 10²¹ per cm³. Phonon drag and polarons are left out, and whether the crystal can be so doped or so heated isn't calculated.", "The remaining notes are on the crystal's structure and ground state.", "The gap in r²SCAN+rVV10 is typically 20 to 30% too narrow, by our tests.", "With spin–orbit coupling a gap in r²SCAN+rVV10 is usually too narrow, so it needn't be nearer the real one than the gap without."], "structure": {"cell": {"a": 8.24, "b": 14.271, "c": 8.238, "beta": 109.49}, "sites": [["Ba", "2a", 0, 0, 0], ["Sr", "2d", 0, 0.5, 0.5], ["Sr", "4g", 0, 0.3328, 0], ["Sr", "4h", 0, 0.1651, 0.5], ["Te", "4i", 0.2562, 0, 0.746], ["Te", "8j", 0.2446, 0.3296, 0.7455]], "relaxed_in": "r²SCAN+rVV10", "starting_structure": "a calculated one from the Alexandria database"}, "values": {"net_doping_per_cm3": [1e+18, 1e+19, 1e+20, 1e+21], "seebeck_coefficient_microvolt_per_K": {"300 K": [-481, -286, -114, -23], "600 K": [-569, -371, -183, -50], "900 K": [-619, -421, -228, -75]}, "seebeck_coefficient_with_scattering_by_density_of_states_microvolt_per_K": {"300 K": [-430, -239, -83, -13], "600 K": [-522, -326, -143, -26], "900 K": [-572, -375, -185, -42]}, "seebeck_coefficient_by_axis_microvolt_per_K": {"best conducting": {"300 K": [-479, -284, -114, -28], "600 K": [-569, -372, -184, -55], "900 K": [-621, -423, -230, -78]}, "second": {"300 K": [-481, -286, -114, -18], "600 K": [-570, -373, -184, -43], "900 K": [-621, -423, -230, -70]}, "third": {"300 K": [-482, -286, -114, -25], "600 K": [-567, -370, -180, -50], "900 K": [-616, -418, -224, -76]}}, "conductivity_over_relaxation_time_1e18_per_ohm_m_s": {"300 K": [0.078, 0.78, 7.8, 65], "600 K": [0.077, 0.77, 7.6, 64], "900 K": [0.074, 0.74, 7.3, 63]}, "conductivity_over_relaxation_time_by_axis_1e18_per_ohm_m_s": {"best conducting": {"300 K": [0.081, 0.8, 7.9, 70], "600 K": [0.078, 0.78, 7.7, 70], "900 K": [0.076, 0.76, 7.5, 69]}, "second": {"300 K": [0.078, 0.78, 7.7, 64], "600 K": [0.076, 0.76, 7.5, 62], "900 K": [0.074, 0.74, 7.3, 61]}, "third": {"300 K": [0.077, 0.77, 7.7, 59], "600 K": [0.076, 0.76, 7.5, 59], "900 K": [0.072, 0.72, 7.1, 58]}}, "fermi_level_above_the_conduction_band_bottom_eV": {"300 K": [-0.08, -0.02, 0.08, 0.38], "600 K": [-0.21, -0.09, 0.05, 0.38], "900 K": [-0.37, -0.19, 0.01, 0.37]}, "conductivity_mass_in_electron_masses": {"300 K": [0.36, 0.36, 0.36, 0.44], "600 K": [0.37, 0.37, 0.37, 0.44], "900 K": [0.38, 0.38, 0.39, 0.45]}, "seebeck_mass_in_electron_masses": {"300 K": [0.9, 0.91, 0.91, 0.78], "600 K": [0.9, 0.9, 0.89, 0.83], "900 K": [0.88, 0.88, 0.88, 0.86]}, "highest_power_factor_over_relaxation_time_1e10_W_per_m_K2_s": {"300 K": 10, "600 K": 26, "900 K": 44}, "doping_at_that_power_factor_per_cm3": {"300 K": 8e+19, "600 K": 2e+20, "900 K": 3e+20}, "seebeck_coefficient_at_that_power_factor_microvolt_per_K": {"300 K": -131, "600 K": -144, "900 K": -149}, "gap_of_these_bands_eV": 2.11}, "ground_state": {"method": "r²SCAN+rVV10", "program": "dft", "energy_above_hull_meV_per_atom": 7, "magnetic_order": "none"}, "notes_on_the_results": {"notes": ["The bands are r²SCAN's, corrected by a fit to HSE06's own levels at 35 k-points. Near the edges the fit misses a point that is left out of it by about 4 meV, on average.", "The bands have a gap of 2.11 eV, against a gap of 1.82 eV in r²SCAN with spin–orbit coupling.", "Within 0.3 eV of their bottom, the conduction bands have minima at the zone-boundary point k = (0.5, 0.5, −0.5) (2 valleys), at the zone-boundary point k = (0, 1, 0) (one valley) and at a point near k = (0.6, 0, −0.37) (2 valleys, 0.27 eV higher). Here k is in the reciprocal axes of the conventional cell. Valleys with a barrier of under 15 meV between them count as one."]}, "run_times": {"this_property": ["r²SCAN single point, 2 runs (12 atoms): 11 s (3×3×3 k-mesh) and 26 s (100 k-points) on 4 vCPUs (AMD EPYC).", "r²SCAN single point with band energies, 2 runs (12 atoms, 3×3×3 k-mesh): 10 s (bands at 75 k-points) and 17 s (bands at 72 k-points) on 16 vCPUs (AMD EPYC).", "r²SCAN+SOC single point with band energies, 7 runs (12 atoms, 3×3×3 k-mesh): from 11 s (bands at 5 k-points) to 80 s (bands at 88 k-points) on 16 vCPUs, summing to 6.5 min.", "Gaussian-process model of a hybrid's correction to the bands, 3 runs: 2 s each on 4 vCPUs (Intel Xeon), summing to 6 s.", "HSE06+SOC single point with band energies, 2 runs (12 atoms, 8 k-points, light settings): 64 s (bands at 12 k-points) and 2.0 min (bands at 18 k-points) on 32 vCPUs (AMD EPYC).", "BoltzTraP2, band interpolation and Boltzmann transport (12 atoms, 10 bands, 385 irreducible k-points): 4 s on 4 vCPUs (Intel Xeon).", "BoltzTraP2, band interpolation and search for valleys (12 atoms, 10 bands, 385 irreducible k-points): 3 s on 4 vCPUs (Intel Xeon).", "Together these used 3.5 vCPU-hours."]}}